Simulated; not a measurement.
{"formula": "Sc4AgZn3", "space_group": "R-3m", "property": "optical response and colour of a metal", "method": {"name": "r²SCAN", "program": "dft", "known_error": "In our tests on 21 metals, its reflectance near 633 nm missed the measured one by 4 percentage points in the median, but by 19 to 28 in copper, TiN and AuAl₂, and in an earlier test by 38 in VN."}, "notes": ["The spectrum is that of independent particles, without local fields or spin–orbit coupling. The free electrons' damping isn't calculated, but taken as 0.1 eV. The transitions between bands are smeared by 0.1 eV, and their lifetimes, which would smooth peaks and dips, are left out.", "A reflectance is a flat surface's at normal incidence, and the colour is that of its mirror reflection in daylight. They and ε are means over polarisations. The film is free-standing and has that mean ε, and the sunlight is AM1.5G. The sphere is far smaller than the wavelength, and a value for a range is a mean over photon energy.", "The lowest plasmon is taken as the first energy at which ε₁ rises through zero with an ε₂ under 2, or under 5 if that zero is sharp. The strongest peak of energy loss can lie far higher. Over 8 eV ε₁ often grazes zero, so the plasmon can be many eV wide, and another zero could have counted. Its energy hasn't been tested against measurement."], "structure": {"cell": {"a": 4.742, "c": 23.238}, "sites": [["Sc", "6c", 0, 0, 0.1268], ["Sc", "6c", 0, 0, 0.3767], ["Ag", "3a", 0, 0, 0], ["Zn", "3b", 0, 0, 0.5], ["Zn", "6c", 0, 0, 0.2498]], "relaxed_in": "r²SCAN", "starting_structure": "a calculated one from the Alexandria database"}, "values": {"unscreened_plasma_energy_of_free_electrons_eV": 4.19, "least_unscreened_plasma_energy_over_polarisations_eV": 3.97, "polarisation_of_plasmon_and_onset": "none, as they are those of the mean ε", "lowest_plasmon_eV": 13.21, "interband_onset_eV": null, "reflectance_percent": {"450 nm": 45, "550 nm": 45, "633 nm": 47, "650 nm": 47}, "permittivity_at_633_nm": {"ε1": 0.69, "ε2": 14}, "interband_ε2": {"0.5 eV": 25, "0.75 eV": 8.0, "1 eV": 7.1, "1.25 eV": 14, "1.5 eV": 16, "2 eV": 13, "3 eV": 10, "5 eV": 6.9}, "colour_CIELAB": {"L*": 73, "a*": 2, "b*": 0, "C*": 2}, "sunlight_absorbed_by_an_opaque_piece_percent": 47, "daylight_through_a_10_nm_film_percent": 34, "width_of_hyperbolic_range_eV": 0.0, "absorption_of_a_small_sphere_in_water_um2_per_um3": {"400 to 700 nm": 20, "700 to 1350 nm": 9.3}, "mean_interband_ε2_from_800_to_2500_nm": 12}, "ground_state": {"method": "r²SCAN", "program": "dft", "energy_above_hull_meV_per_atom": 5, "magnetic_order": "none"}, "notes_on_the_results": {"notes": ["The free electrons' plasma energy is 4.19 eV (4.3 across c and 4.0 along c). The mean ε₁ first rises through zero at 1.14 eV, but with an ε₂ of 12 that is too damped to count as a plasmon. The lowest zero that is sharp, or has little loss, is the plasmon at 13.21 eV.", "Up to 8 eV, the mean ε₂ of the transitions between bands has local peaks of 17 at 1.4 eV and 12 at 5.9 eV. It is already over 1 at 0.3 eV, the lowest energy that is looked at, so no onset is given. A clear window, in which it stays under 1 just above the plasmon, is looked for only where the plasmon lies under 5 eV.", "Between 0.5 and 5 eV, a small sphere of it in water absorbs with its most prominent peak at 1.06 eV, where its cross-section for each volume is 12 μm² per μm³ and ε is −3.8 + 9.5i for the polarisation that absorbs most. By 5 eV that cross-section has risen further, to 59. The sphere's plasmon needs ε₁ near −3.5 and a small ε₂.", "From 1.45 eV to 1.60 eV, ε₁ is negative for one polarisation and positive for another, and that is the widest of several such stretches. But to count as hyperbolic it has to be larger in size than ε₂ in both, and no such range is 0.05 eV wide. Within that stretch it comes nearest at 1.52 eV, where ε is 0.65 + 17i across c and −0.16 + 16i along c."]}, "run_times": {"this_property": ["r²SCAN single point with independent-particle optics (8 atoms, 500 k-points, 65 empty bands): 28 min on 4 vCPUs (AMD EPYC)."]}}